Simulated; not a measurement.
{"material": "amorphous In₃₀Sn₂₇Ge₂₆Zn₁₇ oxide", "family": "amorphous oxide semiconductors", "design": {"base": "In", "second": "Ge", "second_percent": 26, "third": "Zn", "third_percent": 17, "fourth": "Sn", "fourth_percent": 27}, "nominal_atomic_percent": {"Ge": 9.7, "In": 11.19, "O": 62.69, "Sn": 10.07, "Zn": 6.34}, "method": "One cell of this glass, which learned potentials quenched from the melt and DFT then relaxed. One cell's values scatter about the glass's. Springs kept the hot anions from pairing. So fast a quench leaves more disorder than a real glass has, and the composition may really crystallise or unmix. VASP then calculated the cells in r²SCAN+rVV10 at one k-point, without spin. A cell counts as relaxed if no force is over 0.15 eV/Å. A learned potential proposes how the ions follow a strain or a field, and directions in which it slides are pinned. That can leave one cell's modulus a fifth too high. The moduli are Voigt's averages, an upper bound. Neighbours are counted within 1.32 times the cation's usual distance to its three nearest anions, and their means are over the cations. The mean bond length averages each kind of bond's median. The formation energy is from the elements' crystals and molecules, whose runs had their own cutoff and k-meshes, with no correction. The electrons' responses are plain r²SCAN's. The spectrum is of independent electrons on a finer mesh, with the empty bands raised by HSE06's shift. Tauc's line is fitted where α is 30,000 to 200,000 per cm, and no gap is given where it ends well below the cells' lowest transitions. The index is at 633 nm, from ε∞ in a finite field, with that spectrum's dispersion.", "check_against_measurements": {"summary": "Against measurements on dense films and bulk glasses of oxides and oxynitrides, this method's mean error, and its root-mean-square error in a change, were: density 1% low and 5% (45 cases); Young's modulus 18% low and 21% (29 cases); index 1% high and 3% (34 cases); dielectric constant κ 3% low and 37% (76 cases); Tauc gap 13% low and 23% (31 cases, and 1 with no value). Over amorphous materials of all sorts, they were 1% high and 2% for 50 bond lengths, and 1% high and 13% for 53 coordination numbers. No formation energy or thermal conductivity was compared.", "properties": {"density": {"bar": "met", "least_change_taken_as_resolved": "12%"}, "Young's modulus": {"bar": "missed, with an error in a change of 21% (23% among films), against a bar of 11% and 64% for predicting no change", "least_change_taken_as_resolved": "26%"}, "refractive index": {"bar": "missed, with an error in a change of 4.1% among films, against a bar of 3.5% and 19% for predicting no change", "least_change_taken_as_resolved": "7%"}, "dielectric constant κ": {"bar": "missed, with an error in a change of 37% (45% among films), against a bar of 15% and 90% for predicting no change", "least_change_taken_as_resolved": "57%"}, "mean bond length": {"bar": "missed, with an error in a change of 2.7% among films, against a bar of 2% and 22% for predicting no change", "least_change_taken_as_resolved": "4%"}, "mean coordination number": {"bar": "missed, with an error in a change of 13% (15% among films), against a bar of 10% and 69% for predicting no change", "least_change_taken_as_resolved": "17%"}}}, "atoms_in_the_cell": {"Ge": 9, "In": 12, "O": 62, "Sn": 10, "Zn": 6}, "density_g_per_cm3": 6.001, "youngs_modulus_gpa": 92.731, "mean_coordination": 5.27, "mean_bond_length_angstrom": 2.039, "formation_energy_ev_per_atom": -1.723, "bulk_modulus_gpa": 91.572, "shear_modulus_gpa": 34.829, "failures": [], "structure_from_the_learned_potential": {"cubic_cell_side_angstrom": 10.868, "positions_angstrom": {"Ge": [[7.29, 8.705, 4.418], [2.716, 8.283, 1.134], [1.622, 4.312, 8.763], [2.321, 2.917, 1.193], [6.112, 6.405, 2.808], [4.942, 2.593, 7.004], [7.014, 2.481, 1.455], [0.682, 10.653, 1.803], [6.165, 7.049, 8.402]], "In": [[8.851, 0.297, 3.226], [4.916, 10.081, 7.122], [0.921, 5.613, 1.125], [10.569, 1.325, 7.702], [7.629, 5.12, 0.104], [8.702, 9.639, 8.878], [0.734, 2.588, 3.69], [10.031, 2.181, 0.188], [1.26, 9.23, 6.94], [8.488, 8.198, 0.995], [4.722, 3.925, 10.096], [3.171, 6.463, 7.197]], "O": [[4.111, 10.217, 4.148], [7.758, 7.715, 8.156], [0.201, 2.362, 5.884], [2.456, 1.891, 2.555], [0.725, 2.814, 8.945], [10.306, 8.335, 7.653], [2.109, 9.684, 2.045], [7.094, 9.98, 3.0], [3.332, 4.882, 8.873], [1.306, 7.542, 0.376], [10.045, 4.055, 4.029], [5.598, 1.134, 6.296], [6.676, 6.755, 1.216], [10.194, 9.435, 2.079], [5.305, 6.409, 6.957], [9.293, 0.881, 9.53], [5.811, 7.915, 3.691], [6.966, 0.019, 8.254], [1.88, 7.661, 8.29], [8.315, 3.808, 1.694], [3.247, 2.319, 7.354], [0.721, 0.74, 0.381], [1.517, 4.92, 7.086], [4.015, 8.2, 0.034], [3.14, 7.38, 2.622], [6.601, 9.735, 5.751], [1.161, 9.015, 4.745], [3.055, 2.585, 10.495], [2.714, 6.614, 5.131], [5.214, 8.48, 8.626], [8.988, 9.421, 4.635], [8.548, 1.361, 1.49], [7.339, 5.317, 3.65], [2.809, 4.639, 1.52], [9.431, 6.044, 0.857], [8.627, 7.481, 2.999], [7.483, 7.229, 5.504], [8.439, 2.342, 7.375], [6.073, 1.896, 2.833], [6.256, 5.658, 9.446], [4.988, 5.477, 3.789], [5.114, 3.872, 5.865], [9.805, 5.846, 8.299], [0.259, 6.357, 2.972], [4.265, 0.002, 8.994], [2.0, 4.067, 4.451], [0.526, 3.42, 1.274], [6.426, 1.583, 10.863], [8.12, 4.899, 6.411], [4.548, 10.629, 1.073], [1.361, 0.111, 7.988], [8.273, 1.564, 4.761], [5.798, 2.91, 8.528], [10.321, 6.788, 5.294], [9.354, 10.615, 7.035], [7.22, 9.335, 10.604], [0.067, 0.701, 3.212], [3.375, 8.884, 6.372], [0.826, 5.368, 9.924], [8.514, 3.467, 9.884], [9.784, 8.451, 10.232], [5.95, 3.979, 0.86]], "Sn": [[5.305, 0.083, 2.8], [6.347, 5.373, 5.483], [9.039, 6.914, 6.784], [7.448, 1.774, 9.199], [10.418, 8.209, 3.798], [9.179, 5.368, 2.817], [7.657, 0.526, 6.323], [5.241, 9.713, 10.345], [0.199, 7.23, 9.302], [3.134, 8.487, 4.355]], "Zn": [[2.667, 1.123, 9.045], [8.858, 4.201, 8.136], [3.169, 5.24, 3.414], [0.904, 5.583, 5.016], [1.983, 3.153, 6.195], [9.146, 3.161, 5.503]]}}, "structure_relaxed_by_dft": {"cubic_cell_side_angstrom": 10.84, "positions_angstrom": {"Ge": [[7.264, 8.68, 4.394], [2.731, 8.251, 1.126], [1.606, 4.284, 8.742], [2.339, 2.897, 1.203], [6.076, 6.384, 2.784], [4.922, 2.59, 6.993], [7.004, 2.491, 1.457], [0.702, 10.621, 1.795], [6.136, 7.038, 8.384]], "In": [[8.823, 0.296, 3.204], [4.896, 10.06, 7.098], [0.93, 5.597, 1.128], [10.536, 1.314, 7.664], [7.62, 5.118, 0.092], [8.678, 9.616, 8.853], [0.724, 2.578, 3.671], [10.036, 2.181, 0.156], [1.264, 9.199, 6.923], [8.474, 8.2, 0.996], [4.709, 3.925, 10.077], [3.155, 6.426, 7.175]], "O": [[4.081, 10.213, 4.163], [7.739, 7.691, 8.148], [0.199, 2.352, 5.865], [2.482, 1.862, 2.563], [0.685, 2.793, 8.952], [10.285, 8.309, 7.626], [2.126, 9.649, 2.055], [7.056, 9.957, 2.974], [3.316, 4.861, 8.847], [1.314, 7.527, 0.364], [10.032, 4.064, 4.027], [5.578, 1.139, 6.264], [6.665, 6.748, 1.2], [10.182, 9.401, 2.057], [5.283, 6.397, 6.933], [9.271, 0.864, 9.502], [5.766, 7.888, 3.688], [6.936, 0.018, 8.232], [1.886, 7.633, 8.28], [8.304, 3.82, 1.698], [3.228, 2.312, 7.36], [0.752, 0.73, 0.363], [1.482, 4.898, 7.067], [4.054, 8.171, 0.05], [3.14, 7.338, 2.614], [6.573, 9.711, 5.725], [1.167, 8.997, 4.725], [3.048, 2.572, 10.461], [2.703, 6.585, 5.116], [5.197, 8.476, 8.601], [8.967, 9.409, 4.614], [8.55, 1.374, 1.475], [7.323, 5.317, 3.645], [2.827, 4.626, 1.501], [9.42, 6.048, 0.846], [8.598, 7.475, 2.995], [7.457, 7.218, 5.499], [8.407, 2.331, 7.35], [6.057, 1.909, 2.838], [6.225, 5.64, 9.426], [4.971, 5.435, 3.769], [5.082, 3.88, 5.862], [9.783, 5.825, 8.286], [0.265, 6.351, 2.964], [4.252, 0.016, 8.972], [1.997, 4.041, 4.431], [0.536, 3.397, 1.302], [6.405, 1.575, 0.002], [8.09, 4.882, 6.397], [4.524, 10.619, 1.073], [1.35, 0.103, 7.976], [8.25, 1.567, 4.737], [5.786, 2.907, 8.514], [10.283, 6.773, 5.275], [9.325, 10.576, 7.001], [7.204, 9.313, 10.576], [0.074, 0.691, 3.203], [3.367, 8.853, 6.357], [0.817, 5.338, 9.91], [8.498, 3.455, 9.863], [9.766, 8.439, 10.206], [5.938, 3.977, 0.865]], "Sn": [[5.266, 0.108, 2.808], [6.323, 5.368, 5.461], [9.014, 6.893, 6.772], [7.426, 1.767, 9.179], [10.398, 8.194, 3.788], [9.155, 5.366, 2.81], [7.63, 0.523, 6.294], [5.234, 9.712, 10.318], [0.204, 7.208, 9.287], [3.138, 8.458, 4.341]], "Zn": [[2.64, 1.105, 9.056], [8.852, 4.178, 8.11], [3.148, 5.237, 3.412], [0.879, 5.544, 5.001], [1.992, 3.135, 6.17], [9.108, 3.17, 5.486]]}}, "run_times": ["melt and quench on the learned potential PET-MAD-S 1.6 (with VASP's single points, to correct its pressure), 6 runs (97 to 102 atoms): 3,285 to 9,287 s each on 16 vCPUs (AMD EPYC, Intel Xeon).", "r²SCAN+rVV10 relaxation in VASP, 6 runs (97 to 102 atoms): 999 to 1,637 s each on 16 vCPUs (AMD EPYC).", "r²SCAN response to a field in VASP, 4 runs (97 to 102 atoms): 1,857 to 5,496 s each on 16 vCPUs (AMD EPYC, Intel Xeon).", "r²SCAN+rVV10 force constants in VASP, 4 runs (97 to 102 atoms): 1,955 to 2,950 s each on 16 vCPUs (AMD EPYC).", "r²SCAN+rVV10 elastic constants in VASP, 6 runs (97 to 102 atoms): 2,722 to 4,437 s each on 16 vCPUs (AMD EPYC, Intel Xeon).", "HSE06 levels in VASP, 4 runs (97 to 102 atoms): 324 to 412 s each on 16 vCPUs (AMD EPYC).", "r²SCAN optical spectrum in VASP, 4 runs (97 to 102 atoms): 1,518 to 3,292 s each on 16 vCPUs (AMD EPYC, Intel Xeon)."]}